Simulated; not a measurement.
{"formula": "TiVCrMn", "space_group": "P4mm", "property": "relaxed structure and formation energy", "method": {"name": "r²SCAN", "program": "dft", "known_error": "On magnetic metals in our tests, it missed measured formation enthalpies by 0.08 eV per atom and volumes by 2% on average. Its competing phases and elements may have used any of our builds. Put on one zero, their energies agreed within 0.13 meV per atom in nine of ten, but about one magnetic run in fifty ended in another state."}, "notes": ["A learned potential took the relaxation's first steps, and DFT finished it. No distortion of lower symmetry was looked for, except any that an order of spins or orbitals brings, so the crystal may be unstable against one.", "The hull is built from a list of measured and predicted phases of these elements, in the same method. Most of those were relaxed by a learned potential and then loosely by DFT, which in a few left the potential's cell as it was.", "In our tests the cohesive energies of 22 transition metals missed by 0.4 eV per atom on average, and a compound carries its elements' errors in proportion.", "The states at the Fermi level are averaged over about 0.1 eV.", "Our list of phases has no other structure of this formula, so none was compared.", "r²SCAN puts the magnetic metals Cr, Fe and Co too low in energy beside many of their compounds, so one that has been made can seem unstable, most of all where that element is among its competing phases. In our tests, the formation energies of CoSb, Co₂P, Zr₂Co, HfCo₂, FeGe, FeSi and Cr₃Si lay about 0.1 to 0.2 eV per atom above measured ones, but those of Pt's alloys with Cr or Fe (CrPt₃, FePt, FePt₃ and Fe₃Pt) lay about as far below.", "r²SCAN can give a metal moments that are too large, or that the real one lacks, and can choose the wrong order."], "structure": {"cell": {"a": 3.018, "c": 6.095}, "sites": [["Ti", "1a", 0, 0, 0], ["V", "1a", 0, 0, 0.5051], ["Cr", "1b", 0.5, 0.5, 0.7368], ["Mn", "1b", 0.5, 0.5, 0.2698]], "relaxed_in": "r²SCAN", "before_relaxation": {"source": "a calculated one from the Alexandria database", "space_group": "P4mm", "cell": {"a": 2.935, "c": 5.947}, "sites": [["Ti", "1a", 0, 0, 0], ["V", "1a", 0, 0, 0.4927], ["Cr", "1b", 0.5, 0.5, 0.7352], ["Mn", "1b", 0.5, 0.5, 0.2578]]}}, "values": {"formation_energy_eV_per_atom": -0.061, "energy_above_hull_meV_per_atom": 51, "cohesive_energy_eV_per_atom": 4.08, "band_gap_eV": 0.0, "states_at_fermi_level_per_eV_per_atom": 0.83, "unenhanced_sommerfeld_coefficient_mJ_per_K2_per_mol_of_atoms": 1.96, "density_g_per_cm3": 6.15, "volume_Å3_per_atom": 13.88, "magnetic_order": "ferrimagnetic", "kind_of_order_is_decided_in_this_method": true, "net_moment_μB_per_formula_unit": 1.95, "dimensions_of_bonding": 3, "is_polar": true, "nearest_neighbours_Å": {"V–Cr": 2.56, "V–Mn": 2.57, "Ti–Cr": 2.67}, "neighbours": {"Ti": "4 Cr at 2.67 Å, 4 Mn at 2.69 Å, 2 V at 3.02 and 3.08 Å and 4 Ti at 3.02 Å", "V": "4 Cr at 2.56 Å, 4 Mn at 2.57 Å, 2 Ti at 3.02 and 3.08 Å and 4 V at 3.02 Å", "Cr": "4 V at 2.56 Å, 4 Ti at 2.67 Å, 1 Mn at 2.85 Å and 4 Cr at 3.02 Å", "Mn": "4 V at 2.57 Å, 4 Ti at 2.69 Å, 1 Cr at 2.85 Å and 4 Mn at 3.02 Å"}, "lowest_mixture_of_other_formulas": [{"formula": "VMn", "space_group": "Pm-3m", "share_of_atoms": 0.5, "formation_energy_eV_per_atom": -0.224, "structure_is_from": "the Materials Project"}, {"formula": "Cr", "share_of_atoms": 0.25}, {"formula": "Ti", "share_of_atoms": 0.25}], "energy_above_that_mixture_meV_per_atom": 51}, "notes_on_the_results": {"notes": ["The formation energy is relative to ω-Ti (lower in r²SCAN than its usual form), bcc V, antiferromagnetic bcc Cr and antiferromagnetic δ-Mn (lower in r²SCAN than its usual form)."]}, "run_times": {"relaxation_and_ground_state": ["The learned potential PET-OMat, first guess at the structure, which DFT may not use (4 atoms): 10 s on 4 vCPUs (AMD EPYC).", "r²SCAN single point, 3 runs (4 atoms, spin-polarised): from 17 s (192 k-points) to 39 s (800 k-points, light settings) on 4 vCPUs (AMD EPYC), summing to 88 s.", "r²SCAN single point (8 atoms, 400 k-points, spin-polarised, light settings): 78 s on 16 vCPUs (AMD EPYC).", "r²SCAN relaxation, 2 runs (4 atoms): 17 s (648 k-points, 7 steps) and 49 s (810 k-points, spin-polarised, 10 steps) on 4 vCPUs (AMD EPYC).", "r²SCAN relaxation, 2 runs (spin-polarised): 30 s (4 atoms, 3,872 k-points, 6 steps) and 35 s (8 atoms, 350 k-points, 9 steps) on 16 vCPUs (AMD EPYC).", "r²SCAN single point, 18 runs (light settings): from 7 s (4 atoms, 810 k-points) to 51 s (8 atoms, 400 k-points, spin-polarised) on 4 vCPUs (AMD EPYC), summing to 6.7 min.", "r²SCAN single point, 4 runs (8 atoms, spin-polarised): from 10 s (400 k-points, light settings) to 22 s (882 k-points) on 16 vCPUs (AMD EPYC), summing to 59 s.", "r²SCAN single point with band energies (4 atoms, 3,872 k-points, bands at 337 k-points, spin-polarised): 23 s on 16 vCPUs (AMD EPYC).", "Together these used 98 vCPU-minutes."]}}